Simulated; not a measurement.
{"formula": "PrHo3S6", "space_group": "P2_1/m", "property": "self-trapping of a carrier as a small polaron", "of": {"carrier": "hole"}, "method": {"name": "r²SCAN supercell at one k-point, searched from several distortions in PBEsol, with the carrier's self-interaction avoided by taking its energy from an orbital of the distorted, neutral cell and its forces from a run with a twentieth of it, and corrected for the cell's size", "program": "VASP 6.6.1, with our DFT code for the permittivities, and pydefect 0.10.1 for the correction", "known_error": "In 34 cases in oxides and halides, of which only three were free holes, it agreed with measurement on whether a carrier traps itself."}, "notes": ["Only a few of the crystal's bonds and sites were distorted, so a trap elsewhere isn't ruled out.", "The remaining notes are on the crystal's structure and ground state.", "Pr and Ho are calculated as trivalent, with their 4f electrons held in the core, so those moments and levels are left out. Their PAW files are pslibrary's, regenerated with an added f projector that was set by agreement with VASP.", "The gap in r²SCAN is typically 20 to 30% too narrow, by our tests."], "structure": {"cell": {"a": 11.043, "b": 3.979, "c": 11.321, "beta": 108.8}, "sites": [["Pr", "2e", 0.0497, 0.25, 0.1954], ["Ho", "2e", 0.1615, 0.25, 0.5871], ["Ho", "2e", 0.4421, 0.25, 0.3328], ["Ho", "2e", 0.6797, 0.25, 0.0019], ["S", "2e", 0.1195, 0.25, 0.9635], ["S", "2e", 0.3943, 0.25, 0.558], ["S", "2e", 0.4778, 0.25, 0.1115], ["S", "2e", 0.7332, 0.25, 0.7715], ["S", "2e", 0.8024, 0.25, 0.2514], ["S", "2e", 0.918, 0.25, 0.5928]], "relaxed_in": "r²SCAN", "starting_structure": "a calculated one from the Materials Project"}, "values": {"trapping_energy_eV": 0.0}, "ground_state": {"method": "r²SCAN", "program": "our DFT code", "energy_above_hull_meV_per_atom": 0, "magnetic_order_without_4f_moments": "none"}, "notes_on_the_results": {"notes": ["The supercell has 60 atoms, and its images lie 11.0 Å apart. In that cell, at one mean-value k-point, away from Γ, VASP relaxed five starting distortions with PBEsol, and then with r²SCAN the two lowest that stayed localised and the likeliest that didn't. In r²SCAN, at that k-point, the undistorted cell's highest filled orbital is 88% on S and 10% on Ho, counting only what lies within spheres about the atoms.", "No self-trapped hole was found. Held on a pair of S that were 3.43 Å apart, it costs 0.22 eV more than a free hole at the valence-band top, and is on the verge of spreading out. So the trapping energy is given as 0. A large polaron, wider than the cell, isn't ruled out.", "A starting distortion around a single atom was calculated for S, and for no other element. A lower state may have been missed, since the starting structures covered three of the six sites of S. The 4f shell of Ho and Pr is frozen, so the hole can't go into it here. If it does in the real crystal, it is trapped more deeply."]}, "run_times": {"this_property": ["Our DFT code, r²SCAN single point (20 atoms, 20 k-points): 22 s on 4 vCPUs (Intel Xeon).", "Our DFT code, r²SCAN DFPT Γ-point phonons, permittivity and Born charges with their ground state (20 atoms, 48 k-points, 336-point k-mesh for the field's response in a reduced basis): 14 min on 16 vCPUs (AMD EPYC).", "pydefect, finite-size charge corrections, 6 runs: 2 to 7 s each on 4 vCPUs (AMD EPYC), summing to 24 s."]}}